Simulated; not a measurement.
{"formula": "Ba2B10O17", "space_group": "P-1", "property": "relaxed structure and formation energy", "method": {"name": "r²SCAN", "program": "dft", "known_error": "On oxides and halides in our tests, it missed measured formation enthalpies by 0.07 eV per atom and volumes by 1% on average. Its competing phases and elements may have used any of our builds. Put on one zero, their energies agreed within 0.13 meV per atom in nine of ten, but about one magnetic run in fifty ended in another state."}, "notes": ["A learned potential took the relaxation's first steps, and DFT finished it. No distortion of lower symmetry was looked for, except any that an order of spins or orbitals brings, so the crystal may be unstable against one.", "The hull is built from a list of measured and predicted phases of these elements, in the same method. Most of those were relaxed by a learned potential and then loosely by DFT, which in a few left the potential's cell as it was.", "A label such as Ba1 counts that element's sites, in the structure's order.", "The formation energy is relative to bcc Ba, α-rhombohedral B and O₂ molecules.", "Our list of phases has no other structure of this formula, so none was compared.", "The gap in r²SCAN is typically 20 to 30% too narrow, by our tests."], "structure": {"cell": {"a": 6.732, "b": 9.926, "c": 10.116, "alpha": 76.09, "beta": 82.74, "gamma": 72.88}, "sites": [["Ba", "2i", 0.2279, 0.4775, 0.2097], ["Ba", "2i", 0.2477, 0.0219, 0.278], ["B", "2i", 0.0142, 0.7686, 0.4742], ["B", "2i", 0.1356, 0.2497, 0.9798], ["B", "2i", 0.2164, 0.7069, 0.8839], ["B", "2i", 0.2365, 0.5045, 0.5308], ["B", "2i", 0.247, 0.1071, 0.6979], ["B", "2i", 0.2698, 0.9905, 0.9532], ["B", "2i", 0.2727, 0.7991, 0.6299], ["B", "2i", 0.3008, 0.3894, 0.7828], ["B", "2i", 0.3577, 0.2436, 0.4765], ["B", "2i", 0.5038, 0.729, 0.0108], ["O", "2i", 0.0509, 0.1337, 0.6602], ["O", "2i", 0.0706, 0.6654, 0.9774], ["O", "2i", 0.1343, 0.0976, 0.0087], ["O", "2i", 0.121, 0.6242, 0.4482], ["O", "2i", 0.1603, 0.3117, 0.8327], ["O", "2i", 0.1564, 0.7767, 0.7538], ["O", "2i", 0.1668, 0.2311, 0.4301], ["O", "2i", 0.1674, 0.8293, 0.5153], ["O", "2i", 0.2491, 0.498, 0.6675], ["O", "2i", 0.2949, 0.2629, 0.0552], ["O", "2i", 0.3216, 0.0087, 0.8155], ["O", "2i", 0.3642, 0.8659, 0.0396], ["O", "2i", 0.3462, 0.3953, 0.4693], ["O", "2i", 0.3976, 0.1577, 0.6145], ["O", "2i", 0.4157, 0.6702, 0.9194], ["O", "2i", 0.4742, 0.8022, 0.6258], ["O", "2i", 0.469, 0.374, 0.8519]], "relaxed_in": "r²SCAN", "before_relaxation": {"source": "a measured one from the Crystallography Open Database", "space_group": "P-1", "cell": {"a": 6.713, "b": 9.87, "c": 10, "alpha": 76.86, "beta": 83.2, "gamma": 73.33}, "sites": [["Ba", "2i", 0.2269, 0.4766, 0.2026], ["Ba", "2i", 0.2517, 0.0198, 0.2783], ["B", "2i", 0.0182, 0.7677, 0.4733], ["B", "2i", 0.1418, 0.2532, 0.9828], ["B", "2i", 0.2059, 0.7041, 0.8825], ["B", "2i", 0.2378, 0.5043, 0.5288], ["B", "2i", 0.2439, 0.1106, 0.6989], ["B", "2i", 0.2587, 0.995, 0.9553], ["B", "2i", 0.2772, 0.8027, 0.6299], ["B", "2i", 0.3035, 0.3872, 0.7813], ["B", "2i", 0.3543, 0.2433, 0.4757], ["B", "2i", 0.487, 0.7331, 0.0173], ["O", "2i", 0.0475, 0.135, 0.6623], ["O", "2i", 0.0517, 0.6559, 0.9628], ["O", "2i", 0.123, 0.1037, 0.0101], ["O", "2i", 0.1233, 0.6236, 0.4456], ["O", "2i", 0.1565, 0.3162, 0.8349], ["O", "2i", 0.157, 0.7825, 0.7529], ["O", "2i", 0.1627, 0.2303, 0.429], ["O", "2i", 0.1735, 0.8308, 0.5133], ["O", "2i", 0.248, 0.4976, 0.6664], ["O", "2i", 0.3154, 0.2558, 0.0539], ["O", "2i", 0.3202, 0.0135, 0.8183], ["O", "2i", 0.3457, 0.8702, 0.0435], ["O", "2i", 0.3471, 0.3961, 0.4653], ["O", "2i", 0.3942, 0.1611, 0.6153], ["O", "2i", 0.3974, 0.6653, 0.9311], ["O", "2i", 0.4782, 0.8061, 0.6269], ["O", "2i", 0.4793, 0.3664, 0.8446]]}}, "values": {"formation_energy_eV_per_atom": -2.769, "energy_above_hull_meV_per_atom": 0, "cohesive_energy_eV_per_atom": 6.71, "band_gap_eV": 6.47, "gap_is_direct": false, "least_direct_gap_eV": 6.55, "density_g_per_cm3": 3.47, "volume_Å3_per_atom": 10.79, "magnetic_order": "none", "dimensions_of_bonding": 3, "is_polar": false, "nearest_neighbours_Å": {"B–O": 1.35, "Ba–O": 2.7}, "neighbours": {"Ba1 and Ba2": "10 O at 2.70 to 3.27 Å [1 more O at 3.42 to 3.46 Å]", "B1, B2, B9 and B10": "4 O at 1.44 to 1.51 Å", "B3, B4, B5, B6, B7 and B8": "3 O at 1.35 to 1.40 Å", "O1, O2, O3, O4, O5, O6, O8, O11, O13, O14, O15 and O17": "2 B at 1.35 to 1.51 Å (118 to 139° apart) and 1 Ba at 2.70 to 3.02 Å", "O7 and O10": "2 B at 1.44 to 1.47 Å (119 to 121° apart) and 2 Ba at 2.76 to 2.98 Å", "O9 and O12": "2 B at 1.36 to 1.48 Å (131 to 136° apart) and 1 Ba at 3.07 to 3.25 Å", "O16": "2 B at 1.36 and 1.48 Å (127° apart) and 2 Ba at 3.14 and 3.27 Å"}, "shortest_distances_of_other_pairs_Å": {"Ba–B": 3.14}, "lowest_mixture_of_other_formulas": [{"formula": "BaB4O7", "space_group": "Pnma", "share_of_atoms": 0.621, "formation_energy_eV_per_atom": -2.807, "structure_is_from": "the Materials Project"}, {"formula": "BaB8O13", "space_group": "P4_122", "share_of_atoms": 0.379, "formation_energy_eV_per_atom": -2.699}], "energy_above_that_mixture_meV_per_atom": -2}, "measured": ["Measured at an unlisted temperature: a = 6.713 Å, b = 9.870 Å, c = 10.000 Å, α = 76.86°, β = 83.20° and γ = 73.33° (Liu et al., Dalton Transactions, 2014; COD 7031260). The relaxed volume is 1.4% larger. In the measured cell, the relaxed fractional coordinates put every atom within 0.26 Å of its measured place.", "Measured: volume 10.64 Å³/atom (296 K, diffraction)."], "notes_on_the_results": {"notes": ["Through its 10 O, Ba1 shares faces with 1 Ba and 1 B, edges with 4 B, and corners with 9 B. Through its 10 O, Ba2 shares a face with 1 Ba, edges with 5 B, and corners with 10 B. Through its 3 to 4 O, each B shares a face with 0 to 1 Ba, edges with 0 to 2 Ba, and corners with 1 to 4 Ba and 3 to 4 B (B–O–B 118 to 139°).", "The relaxed crystal is itself among the listed phases, one from the Materials Project, and the Materials Project or the COD lists a sample in its space group.", "No moments survive from a start with parallel spins.", "The band gap is indirect, from the zone-boundary point k = (0.5, 0, 0) to Γ. The least direct gap lies at Γ. Here k is in the reciprocal axes of the conventional cell."]}, "run_times": {"relaxation_and_ground_state": ["The learned potential PET-MAD, first guess at the structure, which DFT may not use (58 atoms): 33 s on 4 vCPUs (AMD EPYC).", "r²SCAN single point, 2 runs (58 atoms): 19 s (18 k-points, spin-polarised) and 29 s (72 k-points) on 16 vCPUs (AMD EPYC).", "r²SCAN relaxation (58 atoms, 18 k-points, 8 steps): 24 s on 16 vCPUs (AMD EPYC).", "r²SCAN single point with band energies, 3 runs (58 atoms, 18 k-points): from 15 s (bands at 15 k-points) to 38 s (bands at 77 k-points) on 16 vCPUs (AMD EPYC), summing to 76 s.", "Together these used 42 vCPU-minutes."]}}